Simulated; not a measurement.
{"series": "Core levels of the products of the adsorption of the compounds MCl3 on Si(100)-(2×1), with one H on each dimer atom", "what_changes": "the central atom M", "about": "These values are gathered from the members' own records, and the series may have further members that aren't given here. A pair of members is compared in the methods that have both. The methods disagree on it if two put it in opposite orders, each by more than any stated margin, and it's otherwise too close to tell if one is within that margin. Signs are counted likewise. A percentage is null where the mean size is within the margin. Agreement between methods doesn't show that they're right.", "quantities": [{"quantity": "shift of the named atom's line from the free molecule's, in eV", "methods_and_checks": ["Plane-wave PAW DFT in VASP 6.6.1, as the difference of total energies with and without a core hole, corrected on a surface for the hole's periodic images. Each functional takes the same structure, which r²SCAN+rVV10 in our DFT code relaxed, mostly from a learned potential's proposal. Each element's binding energies are tied to one measured line, so the functionals' agreement on their size shows little, and it's their changes between members that test them. The runs have a frozen core, and on our test molecules r²SCAN's 2p shifts of Al, Si, P and S were on average 6 to 7% larger than all-electron PySCF's, by up to 0.6 eV, and some metals' were off by as large a share or more. A small shift whose initial- and final-state parts nearly cancel can be off by a larger one. A member with unlike atoms of an element gives the sort that its note names. Unless the quantity names an element, that atom can be of another element from one member to the next, as the one that binds comes first. Outside metals each face has its own zero, its vacuum level, so a change of binding energy between faces includes that of their potentials, and spectra wouldn't show it as it stands. Members can differ in their site and coverage, and their own records have the known errors."], "members": [{"member": "PCl3", "note": "2p3/2 of P in Cl2P, bonded to 2 Cl, and to Si of the surface; counted from free PCl3's P bonded to 3 Cl; its own record has a doubt; its sort is unchecked against measurements. Its energy was slow to settle, probably as electrons drifted into a level that the hole pulls down, so every functional's value may include some or all of that transfer.", "r²SCAN": -3.65, "HSE06": -3.68, "PBEsol": -3.6}, {"member": "InCl3", "note": "3d5/2 of In in Cl3In, bonded to 3 Cl, and to Si of the surface; counted from free InCl3's In bonded to 3 Cl; its sort is unchecked against measurements", "r²SCAN": -3.66, "HSE06": -3.69, "PBEsol": -3.67}], "agreement": {"margin": 0.1, "all methods": {"on_each_member's_sign": {"agree": 2, "disagree": 0}, "on_each_pair's_order": {"agree": 0, "disagree": 0, "too_close_to_tell": 1}}, "HSE06 against r²SCAN": {"on_each_member's_sign": {"agree": 2, "disagree": 0}, "on_each_pair's_order": {"agree": 0, "disagree": 0, "too_close_to_tell": 1}, "mean_difference": -0.03, "mean_absolute_difference_as_percent_of_the_mean_size": 0.8, "mean_absolute_difference_in_changes_between_members_as_percent_of_their_mean_size": null}, "PBEsol against r²SCAN": {"on_each_member's_sign": {"agree": 2, "disagree": 0}, "on_each_pair's_order": {"agree": 0, "disagree": 0, "too_close_to_tell": 1}, "mean_difference": 0.02, "mean_absolute_difference_as_percent_of_the_mean_size": 0.8, "mean_absolute_difference_in_changes_between_members_as_percent_of_their_mean_size": null}}}, {"quantity": "Cl 2p3/2 binding energy from the clean face's vacuum level, in eV", "methods_and_checks": ["Plane-wave PAW DFT in VASP 6.6.1, as the difference of total energies with and without a core hole, corrected on a surface for the hole's periodic images. Each functional takes the same structure, which r²SCAN+rVV10 in our DFT code relaxed, mostly from a learned potential's proposal. Each element's binding energies are tied to one measured line, so the functionals' agreement on their size shows little, and it's their changes between members that test them. The runs have a frozen core, and on our test molecules r²SCAN's 2p shifts of Al, Si, P and S were on average 6 to 7% larger than all-electron PySCF's, by up to 0.6 eV, and some metals' were off by as large a share or more. A small shift whose initial- and final-state parts nearly cancel can be off by a larger one. A member with unlike atoms of an element gives the sort that its note names. Unless the quantity names an element, that atom can be of another element from one member to the next, as the one that binds comes first. Outside metals each face has its own zero, its vacuum level, so a change of binding energy between faces includes that of their potentials, and spectra wouldn't show it as it stands. Members can differ in their site and coverage, and their own records have the known errors."], "members": [{"member": "PCl3", "note": "2p3/2 of Cl, bonded to Si of the surface; its sort is unchecked against measurements", "r²SCAN": 203.95, "HSE06": 203.91, "PBEsol": 203.9}, {"member": "GaCl3", "note": "2p3/2 of Cl in Cl3Ga, bonded to Ga, and to Si of the surface; its sort is unchecked against measurements", "r²SCAN": 204.46, "HSE06": 204.44, "PBEsol": 204.38}, {"member": "InCl3", "note": "2p3/2 of Cl in Cl3In, bonded to In, and to Si of the surface; its sort is unchecked against measurements", "r²SCAN": 204.41, "HSE06": 204.39, "PBEsol": 204.32}], "agreement": {"margin": 0.1, "all methods": {"on_each_member's_sign": {"agree": 3, "disagree": 0}, "on_each_pair's_order": {"agree": 2, "disagree": 0, "too_close_to_tell": 1}}, "HSE06 against r²SCAN": {"on_each_member's_sign": {"agree": 3, "disagree": 0}, "on_each_pair's_order": {"agree": 2, "disagree": 0, "too_close_to_tell": 1}, "mean_difference": -0.0267, "mean_absolute_difference_as_percent_of_the_mean_size": 0.0, "mean_absolute_difference_in_changes_between_members_as_percent_of_their_mean_size": 3.9}, "PBEsol against r²SCAN": {"on_each_member's_sign": {"agree": 3, "disagree": 0}, "on_each_pair's_order": {"agree": 2, "disagree": 0, "too_close_to_tell": 1}, "mean_difference": -0.0733, "mean_absolute_difference_as_percent_of_the_mean_size": 0.0, "mean_absolute_difference_in_changes_between_members_as_percent_of_their_mean_size": 7.8}}}, {"quantity": "shift from the substrate's own line, of a surface atom that the species has changed, in eV", "methods_and_checks": ["Plane-wave PAW DFT in VASP 6.6.1, as the difference of total energies with and without a core hole, corrected on a surface for the hole's periodic images. Each functional takes the same structure, which r²SCAN+rVV10 in our DFT code relaxed, mostly from a learned potential's proposal. Each element's binding energies are tied to one measured line, so the functionals' agreement on their size shows little, and it's their changes between members that test them. The runs have a frozen core, and on our test molecules r²SCAN's 2p shifts of Al, Si, P and S were on average 6 to 7% larger than all-electron PySCF's, by up to 0.6 eV, and some metals' were off by as large a share or more. A small shift whose initial- and final-state parts nearly cancel can be off by a larger one. A member with unlike atoms of an element gives the sort that its note names. Unless the quantity names an element, that atom can be of another element from one member to the next, as the one that binds comes first. Outside metals each face has its own zero, its vacuum level, so a change of binding energy between faces includes that of their potentials, and spectra wouldn't show it as it stands. Members can differ in their site and coverage, and their own records have the known errors."], "members": [{"member": "PCl3", "note": "2p3/2 of surface Si bonded to H and 2 Si, and to Cl of the species; its sort is unchecked against measurements", "r²SCAN": 1.2, "HSE06": 1.19, "PBEsol": 1.04}, {"member": "GaCl3", "note": "2p3/2 of surface Si bonded to H and 2 Si, and to Cl of the species; its sort is unchecked against measurements", "r²SCAN": 1.35, "HSE06": 1.37, "PBEsol": 1.18}, {"member": "InCl3", "note": "2p3/2 of surface Si bonded to H and 2 Si, and to Cl of the species; its sort is unchecked against measurements", "r²SCAN": 1.32, "HSE06": 1.33, "PBEsol": 1.13}], "agreement": {"margin": 0.1, "all methods": {"on_each_member's_sign": {"agree": 3, "disagree": 0}, "on_each_pair's_order": {"agree": 1, "disagree": 0, "too_close_to_tell": 2}}, "HSE06 against r²SCAN": {"on_each_member's_sign": {"agree": 3, "disagree": 0}, "on_each_pair's_order": {"agree": 2, "disagree": 0, "too_close_to_tell": 1}, "mean_difference": 0.00667, "mean_absolute_difference_as_percent_of_the_mean_size": 1.0, "mean_absolute_difference_in_changes_between_members_as_percent_of_their_mean_size": 20.0}, "PBEsol against r²SCAN": {"on_each_member's_sign": {"agree": 3, "disagree": 0}, "on_each_pair's_order": {"agree": 1, "disagree": 0, "too_close_to_tell": 2}, "mean_difference": -0.173, "mean_absolute_difference_as_percent_of_the_mean_size": 13.4, "mean_absolute_difference_in_changes_between_members_as_percent_of_their_mean_size": 20.0}}}]}